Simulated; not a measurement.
{"formula": "FeC6N6H4", "space_group": "P2_1/c", "property": "effective masses", "method": {"name": "r²SCAN+rVV10 without spin–orbit coupling or phonons, as the bare bands' conductivity masses, averaged over each edge's carriers at 300 K", "program": "The DFT code and BoltzTraP2 26.3.1"}, "notes": ["A carrier's mass is the harmonic mean over directions.", "The distance to the next band is the least at one k-point, among the states within 0.1 eV of the edge.", "Coordinates of k are in the reciprocal axes of the conventional cell.", "The remaining notes are on the crystal's structure and ground state.", "In a crystal of molecules, the gap in r²SCAN+rVV10 was typically 35 to 45% narrower than by G₀W₀ in our tests."], "structure": {"cell": {"a": 6.114, "b": 10.764, "c": 6.944, "beta": 104.78}, "sites": [["Fe", "2a", 0, 0, 0], ["C", "4e", 0.1419, 0.051, 0.8071], ["C", "4e", 0.1708, 0.645, 0.5338], ["C", "4e", 0.2266, 0.0741, 0.2026], ["N", "4e", 0.2291, 0.0809, 0.6848], ["N", "4e", 0.2811, 0.7339, 0.5558], ["N", "4e", 0.3642, 0.1165, 0.3345], ["H", "4e", 0.2908, 0.098, 0.5621], ["H", "4e", 0.4157, 0.7009, 0.094]], "relaxed_in": "r²SCAN+rVV10", "starting_structure": "a measured one from the Crystallography Open Database"}, "values": {"electron_mass_mₑ": 6.7, "electron_masses_by_direction_mₑ": {"along [10−1]": 4.8, "along b": 7.7, "at 9° from [101]": 9.4}, "electron_density_of_states_mass_mₑ": 8.7, "effective_density_of_conduction_states_at_300_K_per_cm3": 6.5e+20, "conduction_bottom_at": "Γ", "distance_to_the_next_conduction_band_eV": 0.0, "hole_mass_mₑ": 7.2, "hole_masses_by_direction_mₑ": {"at 15° from [101]": 4.0, "along b": 7.9, "at 8° from [10−1]": 27}, "hole_density_of_states_mass_mₑ": 12, "effective_density_of_valence_states_at_300_K_per_cm3": 1.1e+21, "valence_top_at": "near k = (0.21, 0, 0.43)", "distance_to_the_next_valence_band_eV": 0.0}, "ground_state": {"method": "r²SCAN+rVV10", "program": "dft", "energy_above_hull_meV_per_atom": 376, "magnetic_order": "none"}, "notes_on_the_results": {"notes": ["The remaining notes are on the crystal's structure and ground state.", "Its volume ends 5% smaller than in the measured structure from which it began. The calculation leaves out thermal and zero-point expansion."], "on_the_method": {"known_error": "We have no test on crystals of molecules or on bands as narrow as its electrons' and holes', whose masses depend strongly on the functional, and whose real carriers often hop as small polarons."}}, "run_times": {"this_property": ["r²SCAN+rVV10 single point with band energies, 7 runs (34 atoms, 24 k-points): from 6 s (bands at 1 k-point) to 30 s (bands at 320 k-points) on 16 vCPUs (AMD EPYC), summing to 2.1 min.", "BoltzTraP2, band interpolation and Boltzmann transport (34 atoms, 17 bands, 567 irreducible k-points): 31 s on 4 vCPUs (AMD EPYC).", "Together these used 36 vCPU-minutes."]}}